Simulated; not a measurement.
{"formula": "VCo10B3", "space_group": "Fm-3m", "property": "magnetocrystalline anisotropy and orbital moments", "method": {"name": "r²SCAN with spin–orbit coupling, by second variation with a local stand-in for r²SCAN's exchange–correlation kernel in the spins' response", "program": "dft", "known_error": "We haven't tested its orbital moments against measurements."}, "notes": ["Orbital moments are means over a site's atoms, within atomic spheres, in second variation, and positive where parallel to the atom's spin.", "The finest k-mesh has 125 points, with 153 empty bands and a smearing of 0.1 eV.", "The remaining notes are on the crystal's structure and ground state.", "r²SCAN puts the magnetic metals Cr, Fe and Co too low in energy beside many of their compounds, so one that has been made can seem unstable, most of all where that element is among its competing phases.", "r²SCAN can give a metal moments that are too large, or that the real one lacks, and can choose the wrong order."], "values": {"anisotropy_constant_MJ_per_m3": null, "spin_magnetisation_T": 0.91, "orbital_moments_μB": {"spins along a": {"V": -0.012, "Co1": 0.024, "Co2": 0.057}}}, "structure": {"cell": {"a": 10.312}, "sites": [["V", "8c", 0.25, 0.25, 0.25], ["Co", "32f", 0.3806, 0.3806, 0.3806], ["Co", "48h", 0, 0.1704, 0.1704], ["B", "24e", 0.2746, 0, 0]], "relaxed_in": "r²SCAN", "starting_structure": "a calculated one from the Alexandria database"}, "ground_state": {"method": "r²SCAN", "program": "dft", "energy_above_hull_meV_per_atom": 73, "magnetic_order": "ferrimagnetic"}, "notes_on_the_results": {"notes": ["In the calculated order, spins are opposed in all of the Co1–V pairs at 2.33 Å and in none of the Co1–Co1 pairs at 2.46 Å. An element's sites are numbered as they come in the structure. The real crystal's pattern can be another.", "Spin–orbit coupling is added to the collinear state by second variation. In r²SCAN the spin moments within atomic spheres are V −0.81, Co1 0.77, Co2 1.60, B −0.09 μB.", "The crystal and its order are cubic, so to second order in the coupling no direction is favoured. The fourth-order constant that is left isn't calculated. In a metal it is usually some hundredths of a MJ/m³, but can be much more where an atom has a large orbital moment."]}, "run_times": {"this_property": ["r²SCAN single point with force-theorem magnetic anisotropy (28 atoms, 5×5×5 k-mesh, spin-polarised): 72 s on 16 vCPUs (Intel Xeon)."]}}